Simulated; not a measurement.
{"formula": "C22H14N8O14", "space_group": "P-1", "property": "band gap", "method": {"name": "HSE06, without phonons or spin–orbit coupling, but for the values that name the coupling", "program": "dft", "known_error": ""}, "notes": ["HSE06's band edges were sought on its k-mesh, at points where the ground state's bands lie at or near their edges, and where its own levels pointed to a narrower gap. So a place that symmetry doesn't fix is usually taken from those bands, and is only rough.", "Coordinates of k are in the reciprocal axes of the conventional cell."], "values": {"band_gap_eV": 2.82, "gap_type": "indirect", "valence_top_at": "zone-boundary point k = (0.5, −0.5, 0)", "conduction_bottom_at": "near k = (0.24, 0.14, −0.51)", "least_direct_gap_eV": 2.89, "least_direct_gap_at": "near k = (0.4, 0.28, 0.34)", "band_gap_with_spin_orbit_eV": 2.82}, "structure": {"cell": {"a": 5.247, "b": 10.424, "c": 10.828, "alpha": 107.23, "beta": 92.96, "gamma": 95.33}, "sites": [["C", "2i", -0.0023, 0.2161, 0.0011], ["C", "2i", 0.0133, 0.1671, 0.4641], ["C", "2i", 0.0531, 0.5666, 0.8575], ["C", "2i", 0.082, 0.0652, 0.5152], ["C", "2i", 0.1378, 0.6711, 0.967], ["C", "2i", 0.1544, 0.4301, 0.2356], ["C", "2i", 0.1677, 0.2883, 0.4941], ["C", "2i", 0.2097, 0.2072, 0.0785], ["C", "2i", 0.2856, 0.3098, 0.192], ["C", "2i", 0.3095, 0.0912, 0.5965], ["C", "2i", 0.4607, 0.2127, 0.6204], ["H", "2i", 0.1224, 0.3722, 0.4604], ["H", "2i", 0.1573, 0.8449, 0.6005], ["H", "2i", 0.2988, 0.6633, 0.0302], ["H", "2i", 0.3171, 0.121, 0.0499], ["H", "2i", 0.3722, 0.0203, 0.6437], ["H", "2i", 0.3616, 0.7603, 0.318], ["H", "2i", 0.5102, 0.3962, 0.5907], ["O", "2i", 0.0463, 0.3364, 0.7828], ["O", "2i", 0.0622, 0.0192, 0.8471], ["O", "2i", 0.1982, 0.5176, 0.3432], ["O", "2i", 0.2826, 0.8879, 0.1776], ["O", "2i", 0.381, 0.6072, 0.6478], ["O", "2i", 0.4079, 0.4547, 0.8687], ["O", "2i", 0.425, 0.8206, 0.7541], ["N", "2i", 0.0788, 0.8911, 0.1175], ["N", "2i", 0.1781, 0.4449, 0.8338], ["N", "2i", 0.3881, 0.3064, 0.5682], ["N", "2i", 0.4946, 0.7068, 0.7319]], "relaxed_in": "r²SCAN+rVV10", "starting_structure": "a measured one from the Crystallography Open Database"}, "ground_state": {"method": "r²SCAN+rVV10", "program": "dft", "energy_above_hull_meV_per_atom": 533, "band_gap_eV": 2.12, "magnetic_order": "none"}, "notes_on_the_results": {"notes": ["Spin–orbit coupling doesn't change the gap in r²SCAN on this structure, and so is taken not to change HSE06's.", "The remaining notes are on the crystal's structure and ground state.", "Its volume ends 6% smaller than in the measured structure from which it began. The calculation leaves out thermal and zero-point expansion."]}, "run_times": {"this_property": ["HSE06 single point with band energies (58 atoms, 20 k-points, bands at 8 k-points): 45 s on 32 vCPUs (Intel Xeon).", "r²SCAN single point, 2 runs (58 atoms): 17 s (20 k-points) and 25 s (72 k-points) on 16 vCPUs (Intel Xeon).", "r²SCAN single point with band energies, 3 runs (58 atoms, 20 k-points): from 23 s (bands at 59 k-points) to 36 s (bands at 82 k-points) on 16 vCPUs (Intel Xeon), summing to 90 s.", "r²SCAN+SOC single point with band energies (58 atoms, 20 k-points, with a search for the band edges over many further k-points): 42 s on 16 vCPUs (Intel Xeon).", "Together these used 70 vCPU-minutes.", "Of these, the runs added for a study of the band edges with spin–orbit coupling (methods run: r²SCAN, r²SCAN+SOC) used 46 vCPU-minutes.", "A calculation may also rest on runs that weren't added for it."]}}